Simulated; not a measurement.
{"formula": "BiInSe3", "space_group": "R3m", "property": "quasiparticle band gap", "method": {"name": "G₀W₀ from r²SCAN, without phonons or spin–orbit coupling, but for the values that name the coupling", "program": "dft", "known_error": "In our tests on nine simple compounds of Tl, Pb or Bi, G₀W₀ from r²SCAN was 0.3 eV too wide on average with spin–orbit coupling."}, "notes": ["For the gap with spin–orbit coupling, each band edge is moved as the coupling moves it in r²SCAN.", "The DFT code gives the quasiparticle levels, and our own scripts extrapolate them in plane waves and k-points and interpolate them onto a denser mesh of k-points.", "Coordinates of k are in the reciprocal axes of the conventional cell.", "The remaining notes are on the crystal's structure and ground state.", "The ground state's two gaps alone don't show whether spin–orbit coupling has inverted the bands."], "values": {"band_gap_eV": 1.26, "gap_type": "indirect, but nearly direct", "valence_top_at": "near k = (0, 0.06, 1.44)", "conduction_bottom_at": "zone-boundary point k = (0, 0, 1.5)", "least_direct_gap_eV": 1.32, "least_direct_gap_at": "zone-boundary point k = (0, 0, 1.5)", "numerical_error_eV": 0.06, "quasiparticle_weight_at_valence_top": 0.76, "quasiparticle_weight_at_conduction_bottom": 0.79, "gap_between_the_same_states_in_r²SCAN_eV": 1.05, "gap_between_the_same_states_with_bare_exchange_eV": 4.9, "band_gap_with_spin_orbit_eV": 0.74, "gap_type_with_spin_orbit": "indirect", "least_direct_gap_with_spin_orbit_eV": 0.81}, "measured": ["Measured on InBiSe3 (alloy, R-3m): band gap 0.85 eV (film, optical)."], "structure": {"cell": {"a": 4.046, "c": 28.743}, "sites": [["Bi", "3a", 0, 0, 0], ["In", "3a", 0, 0, 0.2021], ["Se", "3a", 0, 0, 0.3886], ["Se", "3a", 0, 0, 0.5968], ["Se", "3a", 0, 0, 0.8232]], "relaxed_in": "r²SCAN+rVV10", "starting_structure": "a calculated one from the Materials Project"}, "ground_state": {"method": "r²SCAN+rVV10", "program": "dft", "energy_above_hull_meV_per_atom": 4, "band_gap_eV": 1.03, "band_gap_with_spin_orbit_eV": 0.52, "magnetic_order": "none"}, "notes_on_the_results": {"notes": ["G₀W₀ starts from r²SCAN without rVV10, whose gap on this structure is 1.05 eV.", "At their nearest, the two edges' k-points lie 0.10 Å⁻¹ apart.", "On 128 k-points, with the screening and the empty bands cut off at 100 eV, G₀W₀'s gap is an unconverged 1.20 eV. Extrapolating the mesh, from 64 and 128 points, changes that by −0.02 eV. Extrapolating the basis, by runs with harder PAW files and cutoffs of up to 260 eV on a coarser mesh, and by a remainder that is fitted to higher cutoffs in small cells, changes it by +0.08 eV. An edge lies between the mesh's points, where the correction is interpolated. The numerical error is about ±0.06 eV, mostly from the basis.", "With the coupling, r²SCAN's least direct gap is 0.59 eV. Its bands are taken not to be inverted, since the states on the gap's two sides don't exchange their weights on the elements."]}, "run_times": {"this_property": ["G₀W₀@r²SCAN quasiparticle energies with their ground state, 5 runs (5 atoms): from 7 s (4 k-points, 346 bands, 100 eV screening cutoff) to 32 s (64 k-points, 346 bands, 100 eV screening cutoff) on 4 vCPUs (AMD EPYC), summing to 80 s.", "G₀W₀@r²SCAN quasiparticle energies with their ground state (5 atoms, 128 k-points, 346 bands, 100 eV screening cutoff): 30 s on 16 vCPUs (AMD EPYC).", "r²SCAN+rVV10 single point with band energies, 2 runs (5 atoms, 100 k-points): 6 s (bands at 14 k-points) and 7 s (bands at 3 k-points) on 4 vCPUs (AMD EPYC).", "r²SCAN single point, 2 runs (5 atoms): 8 s (100 k-points) and 16 s (392 k-points) on 4 vCPUs (AMD EPYC).", "r²SCAN single point with band energies, 4 runs (5 atoms, 100 k-points): from 5 s (bands at 3 k-points) to 13 s (bands at 33 k-points) on 4 vCPUs (AMD EPYC), summing to 36 s.", "r²SCAN+SOC single point with band energies (5 atoms, 100 k-points, with a search for the band edges over many further k-points): 16 s on 16 vCPUs (AMD EPYC).", "r²SCAN+SOC single point with band energies (5 atoms, 100 k-points, bands at 9 k-points): 17 s on 4 vCPUs (AMD EPYC).", "Together these used 24 vCPU-minutes."]}}